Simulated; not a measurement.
{"formula": "CaV2O6", "space_group": "C2/m", "property": "point defect", "of": {"defect": "N on O's site", "site": ["O", "4i", 0.246, 0, 0.3964]}, "method": {"name": "r²SCAN supercell at one k-point, searched from several starting structures in PBEsol, corrected for its size, and set against HSE06's band edges", "program": "VASP 6.6.1, with our DFT code for the band edges and the permittivity, and pydefect 0.10.1 for the correction", "known_error": "Twenty-four acceptors' levels were 0.26 eV from measured ones on average, and mostly too deep; formation energies were 0.5 eV off for Schottky and Frenkel pairs, nearly all in halides, and a like calculation of neutral oxygen vacancies was 0.8 eV off."}, "notes": ["N₂ and O₂ are taken as no richer than at 1000 K and 1 bar, and all else is at 0 K.", "The remaining notes are on the crystal's structure and ground state.", "A crystal with this formula and space group has been made, but this one began from another, predicted structure, and needn't have the same arrangement of atoms.", "In our tests on thirteen oxides of pentavalent V, the gap in r²SCAN was from 13% narrower than the measured one to 30% wider, and more often wider."], "structure": {"cell": {"a": 10.111, "b": 3.636, "c": 7.131, "beta": 103.51}, "sites": [["Ca", "2a", 0, 0, 0], ["V", "4i", 0.2362, 0, 0.6712], ["O", "4i", 0.0901, 0, 0.7282], ["O", "4i", 0.246, 0, 0.3964], ["O", "4i", 0.36, 0, 0.874]], "relaxed_in": "r²SCAN", "starting_structure": "a calculated one from the Alexandria database"}, "values": {"host_band_gap_eV": 4.51, "stable_charges": [3, 2, 0, -1], "further_charges_may_be_stable": true, "transition_levels": [{"charges": "+3/+2", "above_valence_band_eV": 1.15, "below_conduction_band_eV": 3.36}, {"charges": "+2/0", "above_valence_band_eV": 1.32, "below_conduction_band_eV": 3.19}, {"charges": "0/-1", "above_valence_band_eV": 2.28, "below_conduction_band_eV": 2.22}], "formation_energy_with_fermi_level_at_valence_band_top_eV": {"+3": 0.24, "+2": 1.39, "+1": 2.77, "0": 4.03, "-1": 6.32}, "formation_energy_with_fermi_level_in_mid_gap_eV": 4.03, "growth_for_these_energies": {"favours_the_defect": "most", "chemical_potentials_from_elements_at_0_K_eV": {"N": -1.03, "O": -1.69}, "in_equilibrium_with": ["N₂ gas at 1000 K and 1 bar", "solid Ca₂V₂O₇ from the Materials Project", "solid V₆O₁₃ from the Materials Project"]}, "unpaired_electrons": {"+3": 0, "+2": 1, "0": 1, "-1": 0}, "capture_of_a_carrier": {"charge_before": -1, "captures": "hole", "zero_phonon_line_eV": 2.28, "relaxation_energy_eV": 0.85, "mean_phonon_energy_meV": 65, "huang_rhys_factor": 13.2, "classical_barrier_to_nonradiative_capture_eV": 0.6, "emission_peak_if_radiative_eV": 1.43, "emission_width_at_300_K_eV": 0.6}}, "ground_state": {"method": "r²SCAN", "program": "our DFT code", "energy_above_hull_meV_per_atom": 0, "magnetic_order": "none"}, "notes_on_the_results": {"notes": ["Charges from +3 to −1 were calculated, in a supercell of 54 atoms whose images lie 9.5 Å apart. There, at one mean-value k-point, away from Γ, VASP relaxed 20 defect structures with PBEsol, and then, with r²SCAN, the best at each charge that the defect held. A relaxation stops, often at its first step in the second functional, once it is predicted to gain under 4 meV more in the first or 8 meV in the second, and that gain is counted. One that runs out of steps may have up to 50 meV left. The size correction (after Kumagai and Oba) uses a static permittivity of 7.4 to 17.5 by axis. Of three sites it is on the one that is lowest at a charge of −1, by 0.64 and 0.69 eV in PBEsol. Its other charges were started only there, and on another site its levels may differ.", "Aligned by the mean electrostatic potential, HSE06's valence-band top lies 0.72 eV below r²SCAN's, and its conduction-band bottom 0.63 eV above r²SCAN's, whose gap is 3.16 eV with the supercell's settings. Unless it is said below, a deep level stays put while those edges move, so its depth changes by that edge's shift.", "The level (+2/0) takes more than one electron at once, but there the charge +1 lies 0.06 eV higher, so near that a negative U isn't shown.", "At a charge of −1, it has 3 V at 1.86 to 1.97 Å, where O had 3 V at 1.90 to 1.99 Å. At a charge of 0, with one unpaired electron and 50% of the atoms' spin on one N, it has 3 V at 1.92 to 2.04 Å, where O had 3 V at 1.90 to 1.99 Å. At a charge of +2, with one unpaired electron and 52% of the atoms' spin on one N, it has 1 O at 1.36 Å and 2 V at 1.92 to 2.08 Å, where O had 3 V at 1.90 to 1.99 Å (of which 1 V is now 2.68 Å away), and lies 0.5 Å off the site, and one O atom has moved 1.1 Å towards the defect's site. At a charge of +3, it has 2 O at 1.40 Å and 2 V at 2.00 to 2.02 Å, where O had 3 V at 1.90 to 1.99 Å (of which 1 V is now 2.71 Å away), and lies 0.8 Å off the site, and one O atom has moved 1.3 Å towards the defect's site.", "At a charge of +1 it or the atoms near it can rearrange, but the best such structure that was found misses being stable by 0.06 eV where it comes nearest: it has 1 O at 1.47 Å and 3 V at 1.90 to 2.09 Å, where O had 3 V at 1.90 to 1.99 Å, and one O atom has moved 1.2 Å off its site.", "At a charge of −1 the defect can capture a hole from the valence-band top, which frees 2.28 eV. The atoms then move, by 1.6 amu^½ Å in mass-weighted distance, and give 0.85 eV to phonons, so the emission peaks at 1.43 eV. Of that relaxation, 0.36 eV is the correction for the cell's size, mostly for the ions' polarisation beyond it. The motion and its forces are only those within the cell. By the forces that set off that motion, the phonons' mean energy is 65 meV, and so the Huang–Rhys factor is 13. That makes the band 0.55 eV wide at half its height in the cold, and 0.60 eV at 300 K. The two states' parabolas cross 0.60 eV up, which is the classical barrier to capture without light. Any error in HSE06's gap passes into these energies. Stiff modes rule the phonons' mean energy, so the Huang–Rhys factor is a lower bound. The hole is taken from its band's edge, though by this method it first traps itself in this crystal, by 0.50 eV, which would lower the zero-phonon line by as much. In our tests in GaN, this method's emission peaks were 0.15 to 0.9 eV too low.", "The size correction reaches 2.1 eV, so the energy at a charge of +3 is less sure. No charge more positive than +3 was calculated, though it may reach one, so a level may be missing, and the formation energy too high. Only the nearest neighbours are listed, so longer bonds may be left out. In such a compound of V, HSE06's gap may be too wide as well as too narrow, and the levels' depths err with it. The edges' error also passes into the formation energies of charged states, and of those with a shallow or localised carrier."]}, "run_times": {"this_property": ["Our DFT code, r²SCAN single point (9 atoms, 100 k-points): 7 s on 4 vCPUs (AMD EPYC).", "Our DFT code, HSE06 single point with band energies (9 atoms, 50 k-points, bands at 4 k-points): 43 s on 16 vCPUs (AMD EPYC).", "Our DFT code, r²SCAN single point with band energies (9 atoms, 162 k-points, bands at 4 k-points): 7 s on 4 vCPUs (AMD EPYC).", "Our DFT code, r²SCAN DFPT Γ-point phonons, permittivity and Born charges with their ground state (9 atoms, 100 k-points, further k-points of its own for the field's response): 17 s on 16 vCPUs (AMD EPYC).", "pydefect, finite-size charge corrections, 23 runs: 2 to 4 s each on 4 vCPUs, summing to 58 s.", "Its runs, timed or not, include those on the perfect crystal, and any on an element, but not those behind its hull of competing phases."]}}